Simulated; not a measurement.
{"formula": "Ca4FeO5", "space_group": "C2/m", "property": "Bader charges", "method": {"name": "r²SCAN+U (U = 2.5 eV on Fe), with Bader's analysis of the density", "program": "our DFT code", "known_error": "In our tests on over 100 crystals, our DFT code's and VASP's mean charges of an element differed by 0.01 e in the median, and by about 0.3 e at most, in perchlorates, where our DFT code's match a calculation with all the electrons."}, "notes": ["A Bader charge is not an oxidation state: in a salt it's usually smaller, and in an alloy it also counts how the atoms share the space.", "Our own script averages the atoms' charges, and gives any maximum of the density on a bond between two like atoms of a non-metal or metalloid to those atoms.", "The remaining notes are on the crystal's structure and ground state.", "In our tests on oxides, the gap in r²SCAN with a U missed measured ones by 0.5 eV on average, and was about as often too wide as too narrow.", "r²SCAN+U can choose the wrong magnetic order, or give one to a crystal that really has none.", "With a U, an order of the d orbitals can distort a crystal far more than it really does."], "caution": "The crystal's structure or ground state is in some doubt; see the notes after the results.", "values": {"mean_charges_e": {"Ca": 1.52, "Fe": 1.36, "O": -1.49}, "mean_basin_volumes_Å3": {"Ca": 11.3, "Fe": 11.0, "O": 14.8}}, "structure": {"cell": {"a": 10.411, "b": 4.744, "c": 7.349, "beta": 134.12}, "sites": [["Ca", "4i", 0.2062, 0, 0.6062], ["Ca", "4i", 0.4005, 0, 0.1975], ["Fe", "2a", 0, 0, 0], ["O", "2b", 0, 0.5, 0], ["O", "4i", 0.0908, 0, 0.8128], ["O", "4i", 0.299, 0, 0.3966]], "relaxed_in": "r²SCAN+U (U = 2.5 eV on Fe)", "starting_structure": "a calculated one from the Alexandria database"}, "ground_state": {"method": "r²SCAN+U", "program": "our DFT code", "energy_above_hull_meV_per_atom": 36, "magnetic_order": "antiferromagnetic"}, "notes_on_the_results": {"notes": ["The remaining notes are on the crystal's structure and ground state.", "The crystal's relaxation began in space group I4 with 10 atoms in the primitive cell, and didn't keep that symmetry.", "The lowest calculated mixture of competing phases rests on the fitted energy of Fe, with which that metal's compounds are usually off by 0.1 eV for each of its atoms, and seldom by over 0.3. Alloys and other metal-rich compounds of Fe are left out in r²SCAN+U, and one of them might lower the mixture."]}, "run_times": {"this_property": ["Our DFT code, r²SCAN+U single point with Bader charges (40 atoms, 96 k-points, spin-polarised): 2.5 min on 16 vCPUs (Intel Xeon)."]}}